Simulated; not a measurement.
{"series": "Loss of an alkene from X in SrX2, in the gas", "what_changes": "the ligand X", "about": "These values are gathered from the members' own records, and the series may have further members that aren't given here. A pair of members is compared in the methods that have both. The methods disagree on it if two put it in opposite orders, each by more than any stated margin, and it's otherwise too close to tell if one is within that margin. Signs are counted likewise. A percentage is null where the mean size is within the margin. Agreement between methods doesn't show that they're right.", "quantities": [{"quantity": "the reaction's enthalpy at 298 K, in kJ/mol", "methods_and_checks": ["Single points, in Gaussian bases, on PBE0-D3(BJ) structures, with shared vibrational and spin–orbit terms. CCSD(T) is in a triple-zeta basis, with MP2's correction to quadruple zeta. A member may never have been made. The check that follows covers only the members that are marked as within it. On 16 measured enthalpies of reductive elimination (of H2, CH4, SiH4 or a halogen, mostly from groups 13 and 14), ωB97M-V is off by a mean of 11 kJ/mol (3.7%), and passes the marks that were set beforehand."], "members": [{"member": "Sr(NEtMe)2 (X = NEtMe, ethylmethylamido)", "ωB97M-V": 87.5, "PBE0-D3(BJ)": 103.1, "r²SCAN-D4": 94.0, "ωB97M(2)": 91.1, "CCSD(T)": 87.4}, {"member": "Sr(NEt2)2 (X = NEt2, diethylamido)", "ωB97M-V": 83.6, "PBE0-D3(BJ)": 99.1, "r²SCAN-D4": 90.5, "ωB97M(2)": 85.6, "CCSD(T)": 82.6}, {"member": "Sr(OEt)2 (X = OEt, ethoxo)", "ωB97M-V": 54.6, "PBE0-D3(BJ)": 70.6, "r²SCAN-D4": 63.8, "ωB97M(2)": 56.4, "CCSD(T)": 52.0}, {"member": "Sr(OiPr)2 (X = OiPr, isopropoxo)", "ωB97M-V": 60.0, "PBE0-D3(BJ)": 71.6, "r²SCAN-D4": 66.7, "ωB97M(2)": 62.9, "CCSD(T)": 60.3}, {"member": "Sr(OtBu)2 (X = OtBu, tert-butoxo)", "ωB97M-V": 62.5, "PBE0-D3(BJ)": 69.5, "r²SCAN-D4": 66.4, "ωB97M(2)": 66.2, "CCSD(T)": 65.3}], "agreement": {"margin": 4.0, "all methods": {"on_each_member's_sign": {"agree": 5, "disagree": 0}, "on_each_pair's_order": {"agree": 6, "disagree": 0, "too_close_to_tell": 4}}, "PBE0-D3(BJ) against ωB97M-V": {"on_each_member's_sign": {"agree": 5, "disagree": 0}, "on_each_pair's_order": {"agree": 6, "disagree": 0, "too_close_to_tell": 4}, "mean_difference": 13.1, "mean_absolute_difference_as_percent_of_the_mean_size": 18.9, "mean_absolute_difference_in_changes_between_members_as_percent_of_their_mean_size": 24.6}, "r²SCAN-D4 against ωB97M-V": {"on_each_member's_sign": {"agree": 5, "disagree": 0}, "on_each_pair's_order": {"agree": 6, "disagree": 0, "too_close_to_tell": 4}, "mean_difference": 6.64, "mean_absolute_difference_as_percent_of_the_mean_size": 9.5, "mean_absolute_difference_in_changes_between_members_as_percent_of_their_mean_size": 12.3}, "ωB97M(2) against ωB97M-V": {"on_each_member's_sign": {"agree": 5, "disagree": 0}, "on_each_pair's_order": {"agree": 8, "disagree": 0, "too_close_to_tell": 2}, "mean_difference": 2.8, "mean_absolute_difference_as_percent_of_the_mean_size": 4.0, "mean_absolute_difference_in_changes_between_members_as_percent_of_their_mean_size": 6.0}, "CCSD(T) against ωB97M-V": {"on_each_member's_sign": {"agree": 5, "disagree": 0}, "on_each_pair's_order": {"agree": 8, "disagree": 0, "too_close_to_tell": 2}, "mean_difference": -0.12, "mean_absolute_difference_as_percent_of_the_mean_size": 2.0, "mean_absolute_difference_in_changes_between_members_as_percent_of_their_mean_size": 13.5}}}, {"quantity": "the saddle point's enthalpy over the separate reactants at 298 K, in kJ/mol", "methods_and_checks": ["Single points, in Gaussian bases, on PBE0-D3(BJ) structures, with shared vibrational and spin–orbit terms. CCSD(T) is in a triple-zeta basis, with MP2's correction to quadruple zeta. A member may never have been made. The check that follows covers only the members that are marked as within it. A check on 9 measured activation energies (of β-hydride elimination from alkyls of B, Al and Ga, and of the decay of SiH4, Si2H6 and GeH4) missed its marks, as only 5 gave a saddle in PBE0. With ωB97M-V added for such saddles, 9 of the same cases give one, and ωB97M-V is off by a mean of 10 kJ/mol (6.3%), and most on Si2H6, whose saddle lies under its products. Its changes between like molecules are 83% off, and too few are clear for a verdict."], "members": [{"member": "Sr(OEt)2 (X = OEt, ethoxo)", "ωB97M-V": 250.4, "PBE0-D3(BJ)": 247.6, "r²SCAN-D4": 245.0, "ωB97M(2)": 253.3, "CCSD(T)": 251.5}, {"member": "Sr(OiPr)2 (X = OiPr, isopropoxo)", "ωB97M-V": 255.1, "PBE0-D3(BJ)": 252.0, "r²SCAN-D4": 248.8, "ωB97M(2)": 258.1, "CCSD(T)": 256.8}, {"member": "Sr(OtBu)2 (X = OtBu, tert-butoxo)", "ωB97M-V": 252.9, "PBE0-D3(BJ)": 249.0, "r²SCAN-D4": 246.8, "ωB97M(2)": 256.9, "CCSD(T)": 254.4}], "agreement": {"margin": 4.0, "all methods": {"on_each_member's_sign": {"agree": 3, "disagree": 0}, "on_each_pair's_order": {"agree": 0, "disagree": 0, "too_close_to_tell": 3}}, "PBE0-D3(BJ) against ωB97M-V": {"on_each_member's_sign": {"agree": 3, "disagree": 0}, "on_each_pair's_order": {"agree": 1, "disagree": 0, "too_close_to_tell": 2}, "mean_difference": -3.27, "mean_absolute_difference_as_percent_of_the_mean_size": 1.3, "mean_absolute_difference_in_changes_between_members_as_percent_of_their_mean_size": null}, "r²SCAN-D4 against ωB97M-V": {"on_each_member's_sign": {"agree": 3, "disagree": 0}, "on_each_pair's_order": {"agree": 0, "disagree": 0, "too_close_to_tell": 3}, "mean_difference": -5.93, "mean_absolute_difference_as_percent_of_the_mean_size": 2.3, "mean_absolute_difference_in_changes_between_members_as_percent_of_their_mean_size": null}, "ωB97M(2) against ωB97M-V": {"on_each_member's_sign": {"agree": 3, "disagree": 0}, "on_each_pair's_order": {"agree": 1, "disagree": 0, "too_close_to_tell": 2}, "mean_difference": 3.3, "mean_absolute_difference_as_percent_of_the_mean_size": 1.3, "mean_absolute_difference_in_changes_between_members_as_percent_of_their_mean_size": null}, "CCSD(T) against ωB97M-V": {"on_each_member's_sign": {"agree": 3, "disagree": 0}, "on_each_pair's_order": {"agree": 1, "disagree": 0, "too_close_to_tell": 2}, "mean_difference": 1.43, "mean_absolute_difference_as_percent_of_the_mean_size": 0.6, "mean_absolute_difference_in_changes_between_members_as_percent_of_their_mean_size": null}}}]}